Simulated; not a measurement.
{"fragment": "AlH(CH3)2", "formula": "AlC2H7", "covered_by": "CH3O*, 12 in the cell, or 8.6 a nm²", "face": "Al₃Ta(110)", "about": "Part of a network of reactions for the thermal atomic layer deposition of Al3Ta on itself. The slab was cut from the crystal at rev-vdW-DF2's lattice (a = 3.846, c = 8.550 Å), and is 8.1 Å thick, with its lowest 57% of atoms held and Al outermost. In rev-vdW-DF2 it had the lowest surface energy of 23 endings of 9 low-index faces that aren't polar, each in its smallest cell, at chemical potentials midway between those of the film's equilibria with its two neighbouring solids. In rev-vdW-DF2's tests of this slab with Cl, CO and an adatom, a finer k-mesh than the energies' moved an energy of adsorption by up to 0.01 eV (0.7%), a wider cell (where the site was the same) by 0.01 eV (0.6%), and more held layers by 0.04 eV (2.3%), where the percentages are of those energies' mean size.", "method": "Plane-wave PAW DFT in our DFT code. rev-vdW-DF2 made the structures and vibrations, from starts that learned potentials proposed, and r²SCAN+rVV10, optB88-vdW and RPBE are single points on those structures. optB88-vdW is close kin to rev-vdW-DF2, so their agreement shows little. RPBE has no dispersion, so it binds large fragments too weakly, to the slab and to each other. A star marks what is adsorbed. Energies are electronic, with no zero-point energy unless they say so. PET-MAD ran with D3 dispersion. The slab is Al66Ta18, with its lowest 48 atoms held, in a cell of 1.40 nm² by 27.5 Å, with a dipole correction. Its k-mesh is 2×2 shifted for structures and 3×3 for energies, which are extrapolated from a Gaussian smearing of 0.2 eV. Each energy had a search for lower electronic states. rev-vdW-DF2's also tested for a magnet, and the other methods have spin only where it found one. In a bond or a structure the slab's atoms are marked (s) and the layer's (l), and z is from the slab's highest atom under the layer alone. Atoms count as bonded within 1.22 times the sum of their covalent radii plus 0.1 Å, and hollows of different stacking aren't told apart. Wavenumbers are with the slab held still, so by the reduced mass the stretch of a bond to one of its atoms is too low, by up to about half where that atom is much the lighter. The layer is held still too, so the stretch of a heavy atom's bond to one of its light atoms can be several times too low. The layer's copies are spectators, and whatever the equation names is added to them. Every structure has that same count, which stay whole on the slab but are arranged anew, and its energy is taken against the layer alone, as its own search arranged it, which needn't be the lowest way. What is added can squeeze the spectators into the rest of a small cell, which can cost more than on a wide face at this coverage. Only a metal atom that is added, bare or in a complex, may bond to spectators, and not if one of its ligands is their like. Any other bond to one counts as another species, and so as another step. Whether such a layer would form, or last at a process's temperature, isn't tested here.", "the_layer_alone_in_rev-vdW-DF2": {"copies_by_their_bonds": {"O to 2 Al": 12}}, "known_errors": ["Against 9 binding energies of H, O and small molecules on Ru, Rh and Ir, derived from measurements, the mean absolute error was 0.33 eV (29% of the mean size) in rev-vdW-DF2, 0.49 (43%) in r²SCAN+rVV10, 0.33 (29%) in optB88-vdW and 0.29 (25%) in RPBE. In rev-vdW-DF2, all of them were too strong. RPBE's error is mostly that of NH₃ and two alkanes, which it binds too weakly or not at all. In rev-vdW-DF2, 7 differences between them of over 0.2 eV (0.61 on average) were 25% off, and 100% had the right sign. So rev-vdW-DF2 missed our pass mark (0.2 eV and 25%, with differences under 50% off and 85% right in sign). Trends between faces are barely tested. No measured case had a halogen, a precursor or a large ligand, or was on Mo or a compound.", "In all 26 whole reactions that were checked against tabulated enthalpies (of metal halides, carbonyls and RuO₄), all four methods put the way from the gaseous precursor to the film too far uphill, by a mean 1.6 to 1.9 eV a molecule (47% to 57% of the mean size). Their spread doesn't show this error, and how it's shared among the steps is unknown.", "That check is of clean faces. Among spectators only two values were checked, water's binding among O on Ru and CO's barrier to burning among O on Rh (with 0.44 of a layer, against the measured 0.5), and the mean absolute error was 0.18 eV (20% of the mean size) in rev-vdW-DF2, 0.33 (37%) in r²SCAN+rVV10, 0.18 (21%) in optB88-vdW and 0.27 (30%) in RPBE. These are too few for a pass.", "A lower arrangement may exist. A fragment that is no step's reactant has seldom had such a start.", "Of 161 random states and tops on covered faces, a search twice as long from another seed found one lower by over 0.1 eV for 29 (18%), by 1.12 eV at most, and only a higher one for 25. It found one for 1 of the 2 that had none.", "In 14 random cases with no spin in the narrower cells, VASP's r²SCAN+rVV10 gave the saddles' heights over their two ends within 0.008 eV of this program's on average (1.0% of their mean size), and 0.04 eV at worst."], "search": "The learned potential PET-MAD relaxed 56 starts, and then 32 changes to the lowest. The starts brought the free molecule down onto the layer or into a hole in it, or took its poses from the clean face, so a lower form may lie behind a barrier. Some were set aside, as it broke up (3 starts); one of the slab's atoms left its site (2 starts). Another learned potential relaxed the lowest again. DFT relaxed 6 of the proposed structures. The given state is from one that was taken from the path of a step.", "reaction": "AlH(CH3)2(g) → AlH(CH3)2*", "its_energy_eV": {"covered": {"rev-vdW-DF2": -0.56, "r²SCAN+rVV10": -0.44, "optB88-vdW": -0.89, "RPBE": 0.52, "range": "1.41 eV, 234% of their mean size (0.45 eV without RPBE)", "signs": "differ, but only by RPBE's"}, "clean": {"rev-vdW-DF2": -1.7, "r²SCAN+rVV10": -1.96, "optB88-vdW": -1.65, "RPBE": -1.01}}, "rise_from_the_clean_face_eV": {"rev-vdW-DF2": 1.15, "r²SCAN+rVV10": 1.52, "optB88-vdW": 0.76, "RPBE": 1.54, "range": "0.78 eV, 63% of their mean size (0.76 eV without RPBE)", "signs": "agree"}, "entrance": {"about": "A rough estimate of what it costs to get through the layer. PET-MAD pressed the molecule through the layer onto the slab and lifted it off in several ways, and DFT relaxed only the highest point of the lowest one or two, with the height of its centre held and springs that keep its bonds from stretching far, which can raise it. A point whose layer then moved by over 0.8 Å is passed over, so the easiest way in may be lower. It lay 2.7 Å from the slab. That is no saddle, it includes any rearranging of the layer, and the factor has no entropy. In rev-vdW-DF2 it takes 0.7 eV/Å to hold it there, so it's on a steep slope, and the top lies elsewhere. The layer moved by up to 0.6 Å in that relaxation, so a point further in may lie higher.", "above_the_free_molecule_eV": {"r²SCAN+rVV10": 0.83, "optB88-vdW": 0.64, "RPBE": 2.25, "signs": "agree"}, "°C": [200, 300, 400], "log10_Boltzmann_factor": {"rev-vdW-DF2": [-8.7, -7.2, -6.1], "r²SCAN+rVV10": [-8.9, -7.3, -6.2], "optB88-vdW": [-6.9, -5.7, -4.8], "RPBE": [-23.9, -19.8, -16.8], "range": [17.0, 14.1, 12.0], "range_without_RPBE": [2.0, 1.6, 1.4]}}, "in_rev-vdW-DF2": {"bonded": "H to 1 Al; Al to a spectator's O", "bonded_on_the_clean_face": "Al to 2 Al and 1 Ta; C to 1 Al; H to 1 Al", "bonds_to_the_slab_Å": {"H10–Al(s)": [1.85]}, "own_bonds_Å": {"Al1–C2": 1.99, "Al1–C6": 1.98, "Al1–H10": 1.66}, "bader_charge_e": -0.02, "bader_charges_e": {"Al1": 2.32, "C2": -0.68, "C6": -0.69}, "work_function_eV": {"the_layer_alone": 2.62, "with_it": 2.58}, "wavenumbers_cm-1": "74 89 114 126 183 190 233 257 318 527 573 584 602 632 684 721 762 1172 1181 1404 1407 1410 1430 1678 2909 2912 2961 2972 3003 3024", "to_the_nearest_spectators_Å": ["Al1–O(l) 1.87", "H9–H(l) 2.13", "H8–O(l) 2.40"], "structure_Å": "Al1 0.00 0.00 3.18; C2 -1.15 -0.78 4.60; H3 -1.60 -1.77 4.42; H4 -0.57 -0.86 5.54; H5 -1.97 -0.08 4.81; C6 0.67 1.78 3.75; H7 1.60 1.70 4.33; H8 0.85 2.47 2.91; H9 -0.07 2.25 4.42; H10 -0.71 -0.05 1.68; Al(s) -0.30 -0.12 -0.13; O(l) 1.46 -1.09 2.75; H(l) -0.78 3.93 3.33; O(l) 1.20 4.14 1.22"}, "notes": ["AlH(CH3)2* is bound differently on the clean face (Al to 2 Al and 1 Ta; C to 1 Al; H to 1 Al), so the two faces' values are of unlike states."], "notes_on_the_results": {"doubts": ["AlH(CH3)2*, with the layer, moves an atom of the slab by about 1.57 Å, so it doesn't simply lie on the face as that was cut.", "In rev-vdW-DF2 2 of 6 starts of AlH(CH3)2* didn't stay as they were. The lowest of those moved an atom of the surface by 1.9 Å, 1.18 eV above the given state."]}, "run_times": ["a search for a fragment's layers with the learned potential PET-MAD (194 atoms): 5,577 s on 16 vCPUs (Intel Xeon).", "anneals by molecular dynamics, and relaxations with a learned potential, and not DFT (144 atoms): 123 s on one shared H100.", "relaxations with a learned potential, and not DFT, 2 runs (144 to 154 atoms): 2 s each on one shared H100.", "rev-vdW-DF2 relaxation of a slab in our DFT code, 11 runs (144 to 154 atoms): 112 to 417 s each on 16 vCPUs (AMD EPYC, Intel Xeon).", "rev-vdW-DF2 single point on a slab in our DFT code, with a search for lower electronic states, 5 runs (144 to 154 atoms): 54 to 518 s each on 16 vCPUs (AMD EPYC, Intel Xeon).", "a search for a fragment's poses with the learned potential PET-MAD (94 atoms): 1,021 s on 16 vCPUs (Intel Xeon).", "a search for a fragment's poses among spectators with the learned potential PET-MAD (154 atoms): 1,694 s on 16 vCPUs (Intel Xeon).", "r²SCAN+rVV10 single point on a slab in our DFT code, with a search for lower electronic states, 3 runs (144 to 154 atoms): 184 to 577 s each on 16 vCPUs (AMD EPYC, Intel Xeon).", "optB88-vdW single point on a slab in our DFT code, with a search for lower electronic states, 3 runs (144 to 154 atoms): 59 to 127 s each on 16 vCPUs (AMD EPYC, Intel Xeon).", "RPBE single point on a slab in our DFT code, with a search for lower electronic states, 3 runs (144 to 154 atoms): 50 to 168 s each on 16 vCPUs (AMD EPYC, Intel Xeon).", "rev-vdW-DF2 force constants of an adsorbate by finite differences in our DFT code, 2 runs (154 atoms): 615 to 1,420 s each on 16 vCPUs (AMD EPYC, Intel Xeon).", "rev-vdW-DF2 relaxation with a molecule's height held in our DFT code, with the learned potential PET-MAD choosing the steps, 2 runs (154 atoms): 202 to 274 s each on 16 vCPUs (AMD EPYC)."]}